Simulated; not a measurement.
{"material": "TiS on ZnO(10-10)", "family": "contacts to zinc oxide and gallium oxide", "design": {"semiconductor": "ZnO", "face": "(10-10)", "contact": "TiS"}, "name": "TiS on ZnO(10-10)", "semiconductor": "ZnO", "semiconductor_face": "(10-10)", "contact": "TiS", "contact_structure": "relaxed from COD 9008918", "contact_space_group": "P6_3/mmc", "spin": "none, so any magnetic order is left out", "terminating_element": null, "segregated_element": null, "method": "Periodic cells of alternating semiconductor and contact, each with two interfaces and its own orientation of the contact, which takes the strain. The learned potential PET-MAD chose each cell's endings and arrangement. Our DFT code then relaxed all but the semiconductor's middle in r²SCAN (PAW, 480 eV). A barrier joins r²SCAN's Fermi level to the bulk's HSE06 band edges through the electrostatic potential in that middle, with spin–orbit coupling in the valence edge. It and the interface energy are means of the cell's two interfaces. The interface energy is against the bulk semiconductor and the strained contact, whose strain energy is the learned potential's, at the chemical potentials given, which are in the middle of any range that is left free, and against the pure element for any added atoms. That with no reservoir has each cell at the potentials that favour it least, of those that the two crystals allow. A relaxation has settled once its forces are under 0.12 eV/Å and the next step promises under 0.03 eV, or once they are under 0.35 eV/Å and two steps have gained under 0.03 eV.", "check_against_measurements": {"summary": "This method failed its comparison with measurements on such contacts. Against published electron barriers of 28 contacts on ZnO and β-Ga₂O₃, it was 0.57 eV off (root mean square), and 0.28 eV too low on average. The difference between two contacts was 0.75 eV off, which is worse than the 0.25 eV of predicting none, as it makes barriers vary with the metal far more than measured ones do. Compounds and interface energies are unchecked. That comparison came before the search was made to favour stoichiometric faces, and a rerun of most of its cases was still worse than predicting none. The calculated gaps of ZnO and β-Ga₂O₃ are only 2.50 and 4.19 eV, against a measured 3.35 (as quoted in Allen's thesis, University of Canterbury, 2008) and 4.88 (as quoted by Mock et al., Physical Review B 96, 245205, 2017), so hole barriers are probably too low. So these values are this method's, and aren't known to be a real contact's.", "properties": {}}, "notes": ["every interface is clean and at 0 K; the search lets the outer 3 to 4 Å of each crystal mix, which for a reactive metal can take up most or all of the contact, as that may be only 11 Å thick", "the search is short and can miss the lowest arrangement, and the barriers have no image lowering or band bending", "the k-mesh is shifted to leave out the zone's centre, so states at a band's very edge aren't sampled; a negative barrier means that the Fermi level lies in the band, and its size is rough", "VASP supplied the band edges' small steps from the k-mesh to the true extrema, and the spin–orbit shift", "in choosing the cells, any more or less O than a stoichiometric face has was priced at whichever end of the semiconductor's range of chemical potentials favours it least"], "caution": "Some of these results are doubtful; see the notes after them.", "electron_barrier_eV": -0.22, "hole_barrier_eV": 2.72, "hse06_band_gap_eV": 2.5, "interface_energy_J_per_m2": -0.88, "interface_energy_with_no_reservoir_J_per_m2": 0.66, "values_are": "means over the cells", "cells_without_a_result": 0, "barrier_standard_error_eV": 0.27, "barrier_standard_error_is": "from the 0.27 eV by which such a contact's cells usually scatter", "chemical_potentials_against_the_elements_eV": {"Zn": -1.64, "O": -1.64, "Ti": -1.59, "S": -1.59}, "cells": [{"contact_face": "(10-10)", "contact_strains_percent": [6.6, 0.9], "area_angstrom2": 67.7, "formula": "O61S26Ti27Zn54", "electron_barrier_eV": -0.22, "hole_barrier_eV": 2.72, "interface_energy_J_per_m2": -0.88, "rough_electron_barriers_at_the_semiconductors_upper_and_lower_faces_from_the_field_in_its_middle_eV": [-0.36, -0.09], "k_mesh": [4, 4, 1], "largest_force_eV_per_angstrom": 0.095, "relaxation_settled": true, "thickest_mixed_layer_angstrom": 1.8, "contact_atoms": 53, "contact_atoms_over_3.6_angstrom_from_the_semiconductors": 27, "structure_from_the_learned_potential": {"lattice_angstrom": [[6.478, 0.0, 0.0], [0.0, 10.451, 0.0], [2.847, -4.061, 33.135]], "species": ["S", "S", "S", "S", "S", "S", "Ti", "Ti", "Ti", "Ti", "O", "O", "S", "O", "S", "O", "Ti", "Ti", "O", "Zn", "O", "Zn", "O", "Zn", "Zn", "Zn", "O", "O", "O", "O", "Zn", "O", "O", "Zn", "Zn", "Zn", "Zn", "O", "Zn", "O", "Zn", "O", "Zn", "O", "Zn", "O", "Zn", "O", "Zn", "O", "Zn", "O", "Zn", "O", "Zn", "O", "Zn", "O", "Zn", "O", "Zn", "O", "Zn", "O", "Zn", "O", "Zn", "O", "Zn", "O", "Zn", "O", "Zn", "O", "Zn", "O", "Zn", "O", "Zn", "O", "Zn", "O", "Zn", "O", "Zn", "O", "Zn", "O", "Zn", "O", "Zn", "O", "Zn", "O", "Zn", "O", "Zn", "O", "Zn", "O", "Zn", "Zn", "Zn", "Zn", "O", "O", "O", "O", "O", "O", "Zn", "O", "Zn", "O", "Zn", "Zn", "Zn", "Zn", "Ti", "O", "Zn", "O", "O", "O", "O", "O", "O", "O", "Ti", "Ti", "Zn", "Zn", "S", "S", "S", "S", "S", "S", "Ti", "Ti", "Ti", "Ti", "Ti", "Ti", "S", "S", "S", "S", "S", "S", "Ti", "Ti", "Ti", "Ti", "Ti", "Ti", "S", "S", "S", "S", "S", "S", "Ti", "Ti", "Ti", "Ti", "Ti", "Ti"], "cartesian_positions_angstrom": [[6.103, 9.976, -12.779], [6.276, 3.011, -12.671], [6.244, 6.459, -12.687], [2.945, 8.189, -12.075], [2.993, 4.688, -11.935], [3.058, 1.262, -11.861], [1.464, 9.951, -11.27], [4.374, 6.554, -11.072], [4.453, 9.808, -10.879], [1.545, 6.14, -10.724], [4.666, 8.194, -10.003], [4.662, 3.103, -9.916], [0.906, 8.213, -9.783], [0.397, 5.048, -9.655], [0.825, 1.084, -9.499], [3.14, 6.043, -9.466], [3.241, 1.98, -9.492], [6.354, 3.256, -9.506], [3.999, 0.365, -9.184], [2.996, 7.996, -8.96], [3.108, 3.053, -7.776], [3.223, 5.12, -7.698], [6.405, 3.284, -7.607], [0.026, 5.343, -7.489], [0.075, 10.386, -7.392], [3.354, 10.414, -7.211], [3.232, 8.49, -7.17], [6.457, 8.514, -7.16], [4.812, 5.755, -6.681], [1.679, 5.784, -6.632], [4.778, 2.65, -6.583], [1.694, 0.653, -6.489], [4.977, 0.712, -6.485], [1.564, 2.601, -6.571], [4.886, 7.757, -6.452], [1.561, 7.788, -6.413], [4.872, -0.014, -4.62], [4.849, 8.468, -4.618], [4.851, 5.244, -4.679], [4.844, 3.265, -4.746], [1.616, -0.01, -4.613], [1.624, 8.477, -4.594], [1.628, 5.234, -4.667], [1.61, 3.253, -4.743], [3.239, 7.846, -3.74], [3.239, 5.866, -3.74], [3.239, 2.62, -3.74], [3.239, 0.64, -3.74], [6.478, 7.846, -3.74], [6.478, 5.866, -3.74], [6.478, 2.62, -3.74], [6.478, 0.64, -3.74], [6.478, 0.008, -1.87], [6.478, 8.479, -1.87], [6.478, 5.233, -1.87], [6.478, 3.253, -1.87], [3.239, 0.008, -1.87], [3.239, 8.479, -1.87], [3.239, 5.233, -1.87], [3.239, 3.253, -1.87], [4.858, 7.846, -0.935], [4.858, 5.866, -0.935], [4.858, 2.62, -0.935], [4.858, 0.64, -0.935], [1.619, 7.846, -0.935], [1.619, 5.866, -0.935], [1.619, 2.62, -0.935], [1.619, 0.64, -0.935], [1.619, 0.008, 0.935], [1.619, 8.479, 0.935], [1.619, 5.233, 0.935], [1.619, 3.253, 0.935], [4.858, 0.008, 0.935], [4.858, 8.479, 0.935], [4.858, 5.233, 0.935], [4.858, 3.253, 0.935], [6.478, 7.846, 1.87], [6.478, 5.866, 1.87], [6.478, 2.62, 1.87], [6.478, 0.64, 1.87], [3.239, 7.846, 1.87], [3.239, 5.866, 1.87], [3.239, 2.62, 1.87], [3.239, 0.64, 1.87], [3.239, 0.008, 3.74], [3.239, 8.479, 3.74], [3.239, 5.233, 3.74], [3.239, 3.253, 3.74], [6.478, 0.008, 3.74], [6.478, 8.479, 3.74], [6.478, 5.233, 3.74], [6.478, 3.253, 3.74], [1.612, 7.833, 4.644], [1.624, 5.855, 4.702], [1.618, 2.608, 4.638], [1.617, 0.636, 4.657], [4.868, 7.838, 4.645], [4.85, 5.861, 4.696], [4.862, 2.626, 4.645], [4.855, 0.658, 4.63], [4.84, 10.402, 6.433], [4.891, 5.231, 6.529], [1.586, 10.403, 6.485], [1.563, 5.206, 6.536], [1.638, 3.239, 6.566], [4.9, 3.263, 6.582], [1.613, 8.417, 6.584], [4.91, 8.433, 6.581], [6.43, 0.644, 7.297], [3.231, 0.604, 7.306], [3.278, 2.564, 7.346], [-0.012, 5.899, 7.445], [3.255, 7.834, 7.367], [3.222, 5.71, 7.54], [0.032, 2.594, 7.434], [0.029, 7.879, 7.603], [3.093, 0.276, 9.224], [6.424, 0.349, 9.221], [3.22, 5.687, 9.445], [3.591, 7.53, 9.29], [6.433, 5.654, 9.411], [1.619, 4.693, 9.546], [3.334, 2.385, 9.45], [1.487, 9.757, 9.478], [0.155, 2.365, 9.576], [6.251, 7.592, 9.729], [4.749, 4.806, 9.829], [4.774, 10.026, 9.88], [1.828, 2.91, 10.366], [4.815, 8.336, 10.51], [4.971, 2.975, 10.556], [1.552, 9.26, 11.296], [2.765, 7.456, 11.915], [2.413, 0.936, 11.945], [2.659, 4.25, 12.079], [5.88, 9.29, 12.733], [5.713, 2.502, 12.758], [5.843, 5.916, 12.874], [0.958, 4.33, 13.888], [4.259, 7.588, 13.897], [4.127, 0.842, 13.868], [0.988, 7.509, 13.915], [4.218, 4.15, 13.958], [0.97, 0.751, 13.906], [2.524, 2.472, 14.734], [2.639, 5.918, 14.756], [2.596, 9.417, 14.65], [5.855, 4.182, 15.757], [5.85, 7.679, 15.732], [5.787, 0.698, 15.678], [0.988, 5.979, 16.564], [0.983, 9.427, 16.592], [0.957, 2.388, 16.654], [4.236, 5.924, 16.664], [4.202, 9.418, 16.578], [4.191, 2.444, 16.548], [2.569, 4.175, 17.483], [2.609, 7.687, 17.496], [2.602, 0.691, 17.499], [5.904, 5.955, 18.498], [5.824, 9.418, 18.482], [5.76, 2.412, 18.474], [1.005, 7.802, 19.331], [0.977, 0.748, 19.381], [0.984, 3.985, 19.36], [4.212, 7.604, 19.392], [4.19, 0.62, 19.379], [4.193, 4.356, 19.31]]}, "structure_relaxed_in_r2scan": {"lattice_angstrom": [[6.478, 0.0, 0.0], [0.0, 10.451, 0.0], [2.905, -3.993, 33.136]], "species": ["S", "S", "S", "S", "S", "S", "Ti", "Ti", "Ti", "Ti", "O", "O", "S", "O", "S", "O", "Ti", "Ti", "O", "Zn", "O", "Zn", "O", "Zn", "Zn", "Zn", "O", "O", "O", "O", "Zn", "O", "O", "Zn", "Zn", "Zn", "Zn", "O", "Zn", "O", "Zn", "O", "Zn", "O", "Zn", "O", "Zn", "O", "Zn", "O", "Zn", "O", "Zn", "O", "Zn", "O", "Zn", "O", "Zn", "O", "Zn", "O", "Zn", "O", "Zn", "O", "Zn", "O", "Zn", "O", "Zn", "O", "Zn", "O", "Zn", "O", "Zn", "O", "Zn", "O", "Zn", "O", "Zn", "O", "Zn", "O", "Zn", "O", "Zn", "O", "Zn", "O", "Zn", "O", "Zn", "O", "Zn", "O", "Zn", "O", "Zn", "Zn", "Zn", "Zn", "O", "O", "O", "O", "O", "O", "Zn", "O", "Zn", "O", "Zn", "Zn", "Zn", "Zn", "Ti", "O", "Zn", "O", "O", "O", "O", "O", "O", "O", "Ti", "Ti", "Zn", "Zn", "S", "S", "S", "S", "S", "S", "Ti", "Ti", "Ti", "Ti", "Ti", "Ti", "S", "S", "S", "S", "S", "S", "Ti", "Ti", "Ti", "Ti", "Ti", "Ti", "S", "S", "S", "S", "S", "S", "Ti", "Ti", "Ti", "Ti", "Ti", "Ti"], "cartesian_positions_angstrom": [[6.097, 9.914, -12.772], [6.219, 2.962, -12.76], [6.179, 6.413, -12.712], [2.897, 8.127, -12.084], [2.974, 4.664, -11.954], [2.999, 1.2, -11.9], [1.453, 9.88, -11.231], [4.326, 6.505, -11.028], [4.365, 9.785, -10.869], [1.507, 6.2, -10.803], [4.642, 8.162, -10.011], [4.682, 3.083, -9.914], [0.88, 8.199, -9.68], [0.339, 5.133, -9.638], [0.812, 1.117, -9.491], [3.122, 6.022, -9.45], [3.236, 2.005, -9.524], [6.365, 3.322, -9.478], [3.986, 0.385, -9.196], [2.989, 7.97, -8.944], [3.13, 3.082, -7.765], [3.232, 5.131, -7.707], [6.418, 3.342, -7.582], [0.041, 5.42, -7.564], [0.096, 10.458, -7.458], [3.363, 10.445, -7.263], [3.244, 8.522, -7.158], [6.456, 8.617, -7.052], [4.831, 5.787, -6.675], [1.678, 5.818, -6.624], [4.782, 2.677, -6.6], [1.719, 0.683, -6.484], [4.983, 0.744, -6.497], [1.577, 2.626, -6.584], [4.891, 7.787, -6.447], [1.567, 7.826, -6.419], [4.875, -0.005, -4.66], [4.847, 8.479, -4.587], [4.854, 5.251, -4.706], [4.844, 3.272, -4.732], [1.615, -0.007, -4.644], [1.627, 8.482, -4.569], [1.626, 5.241, -4.692], [1.612, 3.26, -4.729], [3.239, 7.846, -3.74], [3.239, 5.866, -3.74], [3.239, 2.62, -3.74], [3.239, 0.64, -3.74], [6.478, 7.846, -3.74], [6.478, 5.866, -3.74], [6.478, 2.62, -3.74], [6.478, 0.64, -3.74], [6.478, 0.008, -1.87], [6.478, 8.479, -1.87], [6.478, 5.233, -1.87], [6.478, 3.253, -1.87], [3.239, 0.008, -1.87], [3.239, 8.479, -1.87], [3.239, 5.233, -1.87], [3.239, 3.253, -1.87], [4.858, 7.846, -0.935], [4.858, 5.866, -0.935], [4.858, 2.62, -0.935], [4.858, 0.64, -0.935], [1.619, 7.846, -0.935], [1.619, 5.866, -0.935], [1.619, 2.62, -0.935], [1.619, 0.64, -0.935], [1.619, 0.008, 0.935], [1.619, 8.479, 0.935], [1.619, 5.233, 0.935], [1.619, 3.253, 0.935], [4.858, 0.008, 0.935], [4.858, 8.479, 0.935], [4.858, 5.233, 0.935], [4.858, 3.253, 0.935], [6.478, 7.846, 1.87], [6.478, 5.866, 1.87], [6.478, 2.62, 1.87], [6.478, 0.64, 1.87], [3.239, 7.846, 1.87], [3.239, 5.866, 1.87], [3.239, 2.62, 1.87], [3.239, 0.64, 1.87], [3.239, 0.008, 3.74], [3.239, 8.479, 3.74], [3.239, 5.233, 3.74], [3.239, 3.253, 3.74], [6.478, 0.008, 3.74], [6.478, 8.479, 3.74], [6.478, 5.233, 3.74], [6.478, 3.253, 3.74], [1.611, 7.831, 4.667], [1.624, 5.852, 4.695], [1.618, 2.607, 4.662], [1.617, 0.633, 4.652], [4.87, 7.838, 4.668], [4.85, 5.861, 4.687], [4.864, 2.63, 4.668], [4.855, 0.659, 4.621], [4.831, 10.409, 6.445], [4.871, 5.252, 6.552], [1.581, 10.405, 6.504], [1.572, 5.212, 6.557], [1.629, 3.239, 6.569], [4.898, 3.275, 6.579], [1.612, 8.418, 6.586], [4.907, 8.439, 6.585], [6.422, 0.662, 7.292], [3.226, 0.619, 7.308], [3.276, 2.584, 7.375], [-0.013, 5.92, 7.433], [3.252, 7.824, 7.394], [3.212, 5.712, 7.556], [0.023, 2.613, 7.472], [0.028, 7.901, 7.644], [3.082, 0.292, 9.241], [6.414, 0.367, 9.227], [3.223, 5.68, 9.509], [3.608, 7.518, 9.289], [6.443, 5.672, 9.402], [1.605, 4.681, 9.522], [3.32, 2.406, 9.431], [1.474, 9.753, 9.437], [0.15, 2.365, 9.582], [6.245, 7.6, 9.732], [4.772, 4.808, 9.816], [4.767, 10.011, 9.854], [1.825, 2.906, 10.379], [4.807, 8.344, 10.535], [4.966, 2.99, 10.596], [1.484, 9.26, 11.278], [2.776, 7.498, 11.897], [2.446, 0.922, 11.904], [2.693, 4.285, 12.049], [5.88, 9.326, 12.756], [5.727, 2.502, 12.781], [5.827, 5.944, 12.888], [0.972, 4.373, 13.853], [4.245, 7.667, 13.896], [4.154, 0.772, 13.866], [0.995, 7.491, 13.894], [4.225, 4.151, 13.963], [0.979, 0.759, 13.866], [2.548, 2.469, 14.718], [2.65, 5.934, 14.736], [2.574, 9.418, 14.651], [5.875, 4.193, 15.73], [5.861, 7.689, 15.702], [5.824, 0.71, 15.646], [1.001, 5.975, 16.502], [0.981, 9.466, 16.588], [0.974, 2.364, 16.603], [4.241, 5.938, 16.63], [4.235, 9.423, 16.446], [4.222, 2.468, 16.463], [2.583, 4.181, 17.47], [2.621, 7.69, 17.478], [2.642, 0.708, 17.48], [5.906, 5.961, 18.464], [5.817, 9.423, 18.439], [5.788, 2.415, 18.44], [1.006, 7.822, 19.327], [0.978, 0.72, 19.328], [0.98, 4.022, 19.36], [4.212, 7.558, 19.404], [4.203, 0.691, 19.448], [4.202, 4.346, 19.32]]}}], "notes_on_the_results": {"notes": ["in cell 1 one or more of the contact's atoms have at least four O neighbours, as in their oxide, which the mixed layer's thickness can miss; the barrier is that of this reacted interface", "in cell 1 the two interfaces together hold much more O than the semiconductor's formula gives, as the search could add and remove atoms; a real contact with less O to draw on could have another barrier", "at electron barriers under 0.37 eV the Fermi level is inside r²SCAN's own conduction band, whose electrons may hold the barrier up", "in its cell the two crystals have mixed, so the interface isn't abrupt: the barrier there is that of the mixed layer found, and not of the contact's own crystal and face, and the interface energy includes the heat of that reaction, as far as this thin cell and short search let it go", "the search could add or remove atoms at the chemical potentials given, as if from a reservoir, and the interface energy includes what that gained; had the two crystals been their only source, with pure elements left over, the same cells would give 0.66 J/m², or less if those elements reacted in turn"]}, "run_times": ["structure search with the learned potential PET-MAD (168 atoms): 680 s on 16 vCPUs (AMD EPYC).", "r²SCAN relaxation in our DFT code (168 atoms): 258 s on 16 vCPUs (Intel Xeon).", "r²SCAN single point in our DFT code (168 atoms): 1,227 s on 16 vCPUs (Intel Xeon)."]}